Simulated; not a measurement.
{"formula": "Y2Rh4ZnGa3", "space_group": "P-4m2", "property": "optical response and colour of a metal", "method": {"name": "r²SCAN", "program": "dft", "known_error": "In our tests on 21 metals, its reflectance near 633 nm missed the measured one by 4 percentage points in the median, but by 19 to 28 in copper, TiN and AuAl₂, and in an earlier test by 38 in VN."}, "notes": ["The spectrum is that of independent particles, without local fields or spin–orbit coupling. The free electrons' damping isn't calculated, but taken as 0.1 eV. The transitions between bands are smeared by 0.1 eV, and their lifetimes, which would smooth peaks and dips, are left out.", "A reflectance is a flat surface's at normal incidence, and the colour is that of its mirror reflection in daylight. They and ε are means over polarisations. The film is free-standing and has that mean ε, and the sunlight is AM1.5G. The sphere is far smaller than the wavelength, and a value for a range is a mean over photon energy.", "The lowest plasmon is taken as the first energy at which ε₁ rises through zero with an ε₂ under 2, or under 5 if that zero is sharp. The strongest peak of energy loss can lie far higher. Over 8 eV ε₁ often grazes zero, so the plasmon can be many eV wide, and another zero could have counted. Its energy hasn't been tested against measurement."], "structure": {"cell": {"a": 4.214, "c": 9.942}, "sites": [["Y", "2g", 0, 0.5, 0.2387], ["Rh", "1a", 0, 0, 0], ["Rh", "1b", 0.5, 0.5, 0], ["Rh", "2g", 0, 0.5, 0.6304], ["Zn", "1c", 0.5, 0.5, 0.5], ["Ga", "1d", 0, 0, 0.5], ["Ga", "2g", 0, 0.5, 0.8736]], "relaxed_in": "r²SCAN", "starting_structure": "a calculated one from the Alexandria database"}, "values": {"unscreened_plasma_energy_of_free_electrons_eV": 3.83, "least_unscreened_plasma_energy_over_polarisations_eV": 3.12, "polarisation_of_plasmon_and_onset": "across c", "lowest_plasmon_eV": 13.8, "interband_onset_eV": null, "reflectance_percent": {"450 nm": 58, "550 nm": 55, "633 nm": 56, "650 nm": 57}, "permittivity_at_633_nm": {"ε1": -3.6, "ε2": 18}, "interband_ε2": {"0.5 eV": 55, "0.75 eV": 49, "1 eV": 39, "1.25 eV": 34, "1.5 eV": 29, "2 eV": 17, "3 eV": 11, "5 eV": 5.8}, "plasmonic_quality_−ε1/ε2_at_633_nm": 0.21, "colour_CIELAB": {"L*": 79, "a*": 1, "b*": -2, "C*": 2}, "sunlight_absorbed_by_an_opaque_piece_percent": 38, "daylight_through_a_10_nm_film_percent": 24, "width_of_hyperbolic_range_eV": 0.0, "absorption_of_a_small_sphere_in_water_um2_per_um3": {"400 to 700 nm": 18, "700 to 1350 nm": 4.8}, "mean_interband_ε2_from_800_to_2500_nm": 41}, "ground_state": {"method": "r²SCAN", "program": "dft", "energy_above_hull_meV_per_atom": 20, "magnetic_order": "none"}, "notes_on_the_results": {"notes": ["The free electrons' plasma energy is 3.83 eV (4.1 across c and 3.1 along c). The plasmon is given for light polarised across c, where the crystal conducts best. That polarisation's ε₁ first rises through zero at 1.09 eV, but with an ε₂ of 30 that is too damped to count as a plasmon. The lowest zero that is sharp, or has little loss, is the plasmon at 13.80 eV.", "For light polarised across c, the ε₂ of the transitions between bands is already over 1 at 0.3 eV, the lowest energy that is looked at, so no onset is given. A clear window, in which it stays under 1 just above the plasmon, is looked for only where the plasmon lies under 5 eV.", "The absorption of a small sphere of it in water has no strong, clear peak between 0.5 and 5 eV, but rises to 64 μm² per μm³ by 5 eV. The sphere's plasmon needs ε₁ near −3.5 and a small ε₂.", "From 6.00 eV to 7.04 eV, ε₁ is negative for one polarisation and positive for another, and that is the widest of several such stretches. But to count as hyperbolic it has to be larger in size than ε₂ in both, and no such range is 0.05 eV wide. Within that stretch it comes nearest at 6.74 eV, where ε is 1.3 + 4.8i across c and −0.90 + 3.4i along c."]}, "run_times": {"this_property": ["r²SCAN single point with independent-particle optics (10 atoms, 300 k-points, 75-point k-mesh for the optics, 158 bands, k·p interpolation between the k-points): 75 s on 4 vCPUs (AMD EPYC)."]}}